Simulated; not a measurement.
{"formula": "Rb2UOs3O12", "space_group": "C2", "property": "Mössbauer parameters", "of": {"nucleus": "189Os"}, "method": {"name": "r²SCAN", "program": "dft", "known_error": "These runs use the DFT code's usual PAW data, as the ground state did."}, "notes": ["The parameters are for atoms at rest. Velocities are for the γ ray of 36.2 keV. The coupling is eQVzz, for the ground level's tabulated quadrupole moment Q of +860 mb (Stone, IAEA, INDC(NDS)-0833, 2021). A site's number counts its element's sites in the structure's order.", "The hyperfine field rests on the calculated magnetic order, leaves out its orbital and dipolar parts, which can be as large, and isn't given as a value. It has hardly been tested at this nucleus, and may be several times off.", "The isomer shift is against a source of ¹⁸⁹Ir, from the density at the nucleus by a straight line that is fitted to the measured shifts of 5 sites. So few sites, none of them in an alloy, make the known error itself unsure, and three of them are complex ions, which we calculated in salts of our own choice. We haven't compared this nucleus's calculated couplings with measured ones.", "Spin–orbit coupling is left out, which can move the gradients at and beside U and Os. In our tests it moved some heavy elements' by next to nothing, and Bi's in Bi₂Se₃ by over half.", "The gradients are those of the magnetic state, whose order, uneven filling of the orbitals or slight distortion can give a site a gradient or an asymmetry that the structure's symmetry forbids.", "The gradient at Os depends on how its open d shell is filled, which spin–orbit coupling, left out here, can change. In our tests on four salts of Fe with nearly degenerate d orbitals, the splittings were mostly 1.6 to 3 times too large.", "The remaining notes are on the crystal's structure and ground state.", "Without a U, r²SCAN can turn an insulating oxide or halide with moments into a metal.", "The magnetic orders were compared without spin–orbit coupling, which is strong on Os, and can change which is lowest.", "r²SCAN can give a metal moments that are too large, or that the real one lacks, and can choose the wrong order."], "structure": {"cell": {"a": 12.42, "b": 7.211, "c": 7.464, "beta": 123.79}, "sites": [["Rb", "4c", 0.1142, 0, 0.8513], ["U", "2a", 0, 0.4823, 0], ["Os", "2b", 0, 0.4784, 0.5], ["Os", "4c", 0.2496, 0.2303, 0.5006], ["O", "4c", 0.075, 0.4758, 0.8092], ["O", "4c", 0.1147, 0.28, 0.5421], ["O", "4c", 0.1178, 0.6605, 0.5348], ["O", "4c", 0.1301, 0.2738, 0.1911], ["O", "4c", 0.1324, 0.6875, 0.1881], ["O", "4c", 0.1949, 0.9785, 0.4626]], "relaxed_in": "r²SCAN", "starting_structure": "a calculated one from the Alexandria database"}, "values": {"sites": {"Os1": {"isomer_shift_mm_per_s": -0.35, "quadrupole_coupling_mm_per_s": 10.23, "Vzz_1e21_V_per_m2": 14.4, "asymmetry": 0.62, "Vzz_axis": "towards a neighbouring O", "contact_hyperfine_field_T": null}, "Os2": {"isomer_shift_mm_per_s": -0.34, "quadrupole_coupling_mm_per_s": 11.18, "Vzz_1e21_V_per_m2": 15.7, "asymmetry": 0.69, "Vzz_axis": "at 89° to its shortest bond (to O)", "contact_hyperfine_field_T": null}}, "mean_isomer_shift_mm_per_s": -0.34}, "ground_state": {"method": "r²SCAN", "program": "dft", "energy_above_hull_meV_per_atom": 0, "magnetic_order": "antiferromagnetic"}, "notes_on_the_results": {"notes": ["At Os1 the calculation gives a contact hyperfine field of size 49.6 T.", "At Os2 the calculation gives a contact hyperfine field of size 57.5 T.", "By Löwdin's projections in the DFT code, Os1's d orbitals hold 5.72 electrons, and dxy + dx²−y² − (dxz + dyz)/2 − dz² is +0.02, with z along the axis of Vzz; Os2's d orbitals hold 5.71 electrons, and dxy + dx²−y² − (dxz + dyz)/2 − dz² is −0.01, with z along the axis of Vzz. These counts move charge from anions to cations, so they compare only between sites with like neighbours, and to about 0.03 electron. A positive imbalance makes Vzz more positive, but uneven p orbitals, which aren't counted, often outweigh it.", "The remaining notes are on the crystal's structure and ground state.", "The crystal's relaxation began in space group R-3m with 18 atoms in the primitive cell, and didn't keep that symmetry.", "Against the structure on which the magnetic orders were first compared, the lowest one's relaxation shifts atoms by up to 0.16 Å."]}, "run_times": {"this_property": ["r²SCAN single point with electric field gradients (36 atoms, 200 k-points, spin-polarised): 7.4 min on 16 vCPUs (Intel Xeon).", "r²SCAN single point with electric field gradients on a coarser k-mesh as a check (36 atoms, 96 k-points, spin-polarised): 2.3 min on 16 vCPUs (Intel Xeon).", "r²SCAN single point (36 atoms, 168 k-points, spin-polarised): 4.6 min on 16 vCPUs (Intel Xeon).", "Together these used 3.8 vCPU-hours."]}}